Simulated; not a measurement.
{"formula": "AgBi2RhO6", "space_group": "R3", "property": "Seebeck coefficient against doping and temperature", "of": {"carriers": "holes"}, "method": {"name": "Boltzmann equation at a constant relaxation time, on HSE06's bands with spin–orbit coupling, as our own script fitted them to its levels and r²SCAN's", "program": "The DFT code and BoltzTraP2 26.3.1", "known_error": "In our tests on 16 doped crystals with gaps under 1 eV in r²SCAN, it missed 66 measured coefficients by 20 μV/K in the median, and nine in ten by under 70."}, "notes": ["BoltzTraP2 interpolated the bands from 396 k-points that symmetry leaves distinct, and misses further points near the edges by about 1 meV.", "Each mass is that of one parabolic band with as many holes and the same conductivity or Seebeck coefficient. Those are of the holes alone, and count the undoped crystal's own among them.", "The values without an axis are for grains of all orientations side by side.", "While one sign of carrier conducts, the coefficient depends on how the relaxation time changes with energy, and not on its length. The second set of values has scattering in proportion to the density of states, which in doped crystals missed measurements by more, nearly always falling short, and sometimes had the wrong sign.", "Doping only moves the Fermi level in the static crystal's bands, which is crude at 10²¹ per cm³. Phonon drag and polarons are left out, and whether the crystal can be so doped or so heated isn't calculated.", "The remaining notes are on the crystal's structure and ground state.", "r²SCAN puts Cu's and Ag's filled d levels too high, so such a compound's gap is typically 0.8 to 1.5 eV too narrow, and can close."], "caution": "Some of these results are doubtful; see the notes after them.", "structure": {"cell": {"a": 5.596, "c": 15.588}, "sites": [["Ag", "3a", 0, 0, 0], ["Bi", "3a", 0, 0, 0.2132], ["Bi", "3a", 0, 0, 0.7342], ["Rh", "3a", 0, 0, 0.5323], ["O", "9b", 0.0389, 0.3452, 0.1304], ["O", "9b", 0.0615, 0.6874, 0.2769]], "relaxed_in": "r²SCAN", "starting_structure": "a calculated one from the Alexandria database"}, "values": {"net_doping_per_cm3": [1e+18, 1e+19, 1e+20, 1e+21], "seebeck_coefficient_microvolt_per_K": {"300 K": [693, 495, 299, 122], "600 K": [726, 568, 371, 177], "900 K": [-153, 380, 398, 203]}, "seebeck_coefficient_with_scattering_by_density_of_states_microvolt_per_K": {"300 K": [638, 440, 246, 91], "600 K": [587, 533, 338, 153], "900 K": [-396, 83, 374, 191]}, "seebeck_coefficient_by_axis_microvolt_per_K": {"a": {"300 K": [690, 492, 297, 121], "600 K": [729, 567, 370, 176], "900 K": [-125, 396, 398, 203]}, "c": {"300 K": [704, 506, 309, 128], "600 K": [715, 573, 376, 179], "900 K": [-235, 325, 399, 203]}}, "conductivity_over_relaxation_time_1e18_per_ohm_m_s": {"300 K": [0.016, 0.16, 1.6, 14], "600 K": [0.014, 0.13, 1.3, 12], "900 K": [0.11, 0.14, 1.1, 10]}, "conductivity_over_relaxation_time_by_axis_1e18_per_ohm_m_s": {"a": {"300 K": [0.019, 0.19, 1.9, 17], "600 K": [0.016, 0.16, 1.5, 14], "900 K": [0.12, 0.17, 1.3, 12]}, "c": {"300 K": [0.0095, 0.095, 0.95, 8.9], "600 K": [0.0086, 0.082, 0.82, 7.7], "900 K": [0.084, 0.096, 0.7, 6.6]}}, "undoped_seebeck_coefficient_microvolt_per_K": {"600 K": -322, "900 K": -234}, "undoped_seebeck_coefficient_with_scattering_by_density_of_states_microvolt_per_K": {"600 K": -637, "900 K": -426}, "undoped_seebeck_coefficient_by_axis_microvolt_per_K": {"a": {"600 K": -281, "900 K": -208}, "c": {"600 K": -433, "900 K": -304}}, "undoped_conductivity_over_relaxation_time_1e18_per_ohm_m_s": {"600 K": 0.0044, "900 K": 0.12}, "undoped_conductivity_over_relaxation_time_by_axis_1e18_per_ohm_m_s": {"a": {"600 K": 0.0048, "900 K": 0.13}, "c": {"600 K": 0.0035, "900 K": 0.091}}, "undoped_carriers_of_each_sign_per_cm3": {"600 K": 9.9e+16, "900 K": 3e+18}, "fermi_level_below_the_valence_band_top_eV": {"300 K": [-0.15, -0.09, -0.02, 0.06], "600 K": [-0.35, -0.23, -0.11, 0.03], "900 K": [-0.47, -0.39, -0.21, -0.02]}, "conductivity_mass_in_electron_masses": {"300 K": [1.7, 1.7, 1.8, 2.0], "600 K": [2.1, 2.1, 2.2, 2.3], "900 K": [2.5, 2.5, 2.6, 2.7]}, "seebeck_mass_in_electron_masses": {"300 K": [4.7, 4.7, 4.7, 4.6], "600 K": [4.2, 4.2, 4.1, 3.9], "900 K": [3.5, 3.5, 3.5, 3.3]}, "highest_power_factor_over_relaxation_time_1e10_W_per_m_K2_s": {"300 K": 22, "600 K": 38, "900 K": 42}, "doping_at_that_power_factor_per_cm3": {"300 K": 6e+20, "600 K": 1e+21, "900 K": 1e+21}, "seebeck_coefficient_at_that_power_factor_microvolt_per_K": {"300 K": 157, "600 K": 180, "900 K": 203}, "gap_of_these_bands_eV": 0.86}, "ground_state": {"method": "r²SCAN", "program": "dft", "energy_above_hull_meV_per_atom": 61, "magnetic_order": "none"}, "notes_on_the_results": {"notes": ["The bands are r²SCAN's, corrected by a fit to HSE06's own levels at 42 k-points. Near the edges the fit misses a point that is left out of it by about 7 meV, on average.", "The bands have a gap of 0.86 eV, against a gap of 0.24 eV in r²SCAN with spin–orbit coupling. HSE06 was made self-consistent on a thin k-mesh, which can widen a narrow gap by about 0.05 eV.", "Within 0.3 eV of their top, the valence bands have maxima at a point near k = (0.49, −0.07, 0.85) (6 valleys, in one spin–orbit branch) and at the zone-boundary point k = (0.5, 0, 0.5) (3 valleys, in one spin–orbit branch, 0.03 eV lower). Here k is in the reciprocal axes of the conventional cell. Valleys with a barrier of under 15 meV between them count as one. Where the coupling parts the spins, a valley that is named for a point may lie beside it.", "The undoped crystal's own electrons and holes change the coefficient by 10 μV/K or more up to 10¹⁸ per cm³ at 600 K and up to 10¹⁹ at 900 K, and the second set's often at heavier doping and lower temperature too. Those values, of which some even have their sign reversed, hang on the gap, and on giving electrons and holes the same relaxation time.", "The undoped values hang on the gap, and the coefficient above all on the assumption that electrons and holes have the same relaxation time. At 600 K they hold only for a perfect crystal, since a real one's defects can outnumber so few carriers. At 300 K the gap is too wide for the sums to give them.", "The highest power factor is sought among the dopings of 10¹⁷ to 10²¹ per cm³ that give the coefficient the carriers' own sign, and leave the Fermi level within 0.5 eV of the gap. At 900 K it is still rising at one of those limits."]}, "run_times": {"this_property": ["r²SCAN+SOC single point with band energies, 8 runs (10 atoms, 162 k-points): from 9 s (bands at 6 k-points) to 23 s (bands at 32 k-points) on 16 vCPUs, summing to 2.2 min.", "Gaussian-process model of a hybrid's correction to the bands, 3 runs: 2 to 3 s each on 4 vCPUs (Intel Xeon), summing to 7 s.", "HSE06+SOC single point with band energies, 2 runs (10 atoms, 3×3×3 k-mesh, light settings): 1.8 min (bands at 16 k-points) and 2.0 min (bands at 20 k-points) on 16 vCPUs (AMD EPYC).", "BoltzTraP2, band interpolation and Boltzmann transport (10 atoms, 10 bands, 396 irreducible k-points): 7 s on 4 vCPUs (Intel Xeon).", "BoltzTraP2, band interpolation and search for valleys (10 atoms, 10 bands, 396 irreducible k-points): 4 s on 4 vCPUs (Intel Xeon).", "Together these used 97 vCPU-minutes."]}}